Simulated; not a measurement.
{"series": "Na through openings in monolayer 1H-WS₂", "what_changes": "the opening", "about": "These values are gathered from the members' own records, and the series may have further members that aren't given here. A pair of members is compared in the methods that have both. The methods disagree on it if two put it in opposite orders, each by more than any stated margin, and it's otherwise too close to tell if one is within that margin. Signs are counted likewise. A percentage is null where the mean size is within the margin. Agreement between methods doesn't show that they're right.", "quantities": [{"quantity": "the barrier for one neutral atom to pass through, from where it lands on the upper face (0 where it falls into the opening; a low one can hide a deep trap, as it leaves out the energy to get away), in eV", "methods_and_checks": ["Plane-wave PAW DFT in our DFT code, on a neutral, free-standing sheet. r²SCAN+rVV10 (in TaS₂ and NbS₂, rev-vdW-DF2) relaxed the minima and paths, which the learned potential PET-MAD-S 1.6 proposed, and the other functionals are single points at its structures. The barriers are unchecked, as we found no measured one for a metal's passage through a known opening. Against related measurements, mostly on supported sheets or bulk crystals, r²SCAN+rVV10 missed two of our marks. Taking a top under the free atom's energy plus 0.3 eV as passable, it gave 4 of 5 reported outcomes (3 of them inferred with DFT's help), but not the only one that was blocked, Au at bilayer silica. For K on graphene it gave a binding 46% (0.46 eV) stronger, and a height just over 7% lower, than those on graphite, against marks of 25% and 7%. It met our marks on 6 bond lengths in graphene's holes (1.2% off on average; 4 are EXAFS fits of N-doped carbon powders) and on adatoms' sites and magnetism (5 of 6 right, but not Co's site). The search can miss a lower path or minimum. A second one, with other random starts and twice the effort, moved 5 of 58 random cases' barriers by over 0.1 eV: one down by 0.4 eV (53%), and four up by 8 to 14%. Another learned potential led DFT to a barrier over 0.1 eV lower in 2 of 27 (by 4 to 5%), and to such a deeper minimum in 1 of 28 (by 7% of its binding). Cells about twice as large moved 10 barriers by 0.05 eV on average (1.5% of their mean, but 45% of the smallest), and their binding energies by up to 7%, though the cases that depend most on the k-mesh weren't among them. In 4 cases VASP, on the same structures, differed by up to 0.02 eV in the barrier (at most 8%) and up to 0.13 eV in the binding energy (29% of that one)."], "members": [{"member": "O in place of one S of the upper face", "r²SCAN+rVV10": 8.43, "HSE06+rVV10": 8.32, "rev-vdW-DF2": 8.37, "RPBE": 8.53}, {"member": "no defect", "r²SCAN+rVV10": 8.87, "HSE06+rVV10": 8.84, "rev-vdW-DF2": 8.79, "RPBE": 9.02}, {"member": "one S vacancy in the upper face", "r²SCAN+rVV10": 8.64, "HSE06+rVV10": 8.63, "rev-vdW-DF2": 8.49, "RPBE": 8.76}, {"member": "one W vacancy", "note": "In r²SCAN+rVV10 the opening holds the atom 2.0 eV more tightly than the perfect sheet does, so getting away costs more than passing.", "r²SCAN+rVV10": 1.17, "HSE06+rVV10": 0.97, "rev-vdW-DF2": 1.17, "RPBE": 1.24}, {"member": "two S vacancies, one in each face and as close as they can be", "r²SCAN+rVV10": 7.45, "HSE06+rVV10": 7.31, "rev-vdW-DF2": 7.37, "RPBE": 7.75}, {"member": "two neighbouring S vacancies in the upper face", "r²SCAN+rVV10": 7.56, "HSE06+rVV10": 7.72, "rev-vdW-DF2": 7.46, "RPBE": 7.72}, {"member": "a vacancy of one W and three of its S neighbours (cut from the upper face)", "r²SCAN+rVV10": 1.7, "HSE06+rVV10": 1.66, "rev-vdW-DF2": 1.69, "RPBE": 1.7}, {"member": "two neighbouring empty S columns", "r²SCAN+rVV10": 4.7, "HSE06+rVV10": 4.71, "rev-vdW-DF2": 4.92, "RPBE": 5.12}, {"member": "a vacancy of one W and all its six S neighbours", "note": "From above the atom can stop at a height of 1.7 Å, but a way that never rises more than 0.1 eV above that leads on to a minimum that is 0.05 eV lower, in r²SCAN+rVV10 on the coarser k-mesh, if the spin changes freely. So that minimum is taken as the landing. In r²SCAN+rVV10 the opening holds the atom 2.2 eV more tightly than the perfect sheet does, so getting away costs more than passing. ", "r²SCAN+rVV10": 0.38, "HSE06+rVV10": 0.29, "rev-vdW-DF2": 0.33, "RPBE": 0.41}], "agreement": {"margin": 0.1, "all methods": {"on_each_member's_sign": {"agree": 9, "disagree": 0}, "on_each_pair's_order": {"agree": 35, "disagree": 0, "too_close_to_tell": 1}}, "HSE06+rVV10 against r²SCAN+rVV10": {"on_each_member's_sign": {"agree": 9, "disagree": 0}, "on_each_pair's_order": {"agree": 36, "disagree": 0}, "mean_difference": -0.05, "mean_absolute_difference_as_percent_of_the_mean_size": 1.6, "mean_absolute_difference_in_changes_between_members_as_percent_of_their_mean_size": 3.0}, "rev-vdW-DF2 against r²SCAN+rVV10": {"on_each_member's_sign": {"agree": 9, "disagree": 0}, "on_each_pair's_order": {"agree": 35, "disagree": 0, "too_close_to_tell": 1}, "mean_difference": -0.0344, "mean_absolute_difference_as_percent_of_the_mean_size": 1.5, "mean_absolute_difference_in_changes_between_members_as_percent_of_their_mean_size": 2.7}, "RPBE against r²SCAN+rVV10": {"on_each_member's_sign": {"agree": 9, "disagree": 0}, "on_each_pair's_order": {"agree": 35, "disagree": 0, "too_close_to_tell": 1}, "mean_difference": 0.15, "mean_absolute_difference_as_percent_of_the_mean_size": 2.8, "mean_absolute_difference_in_changes_between_members_as_percent_of_their_mean_size": 3.7}}}, {"quantity": "the atom's binding energy in the deepest minimum that was found at the opening with the sheet's atoms in their places, from the free atom (positive where it binds), in eV", "methods_and_checks": ["Plane-wave PAW DFT in our DFT code, on a neutral, free-standing sheet. r²SCAN+rVV10 (in TaS₂ and NbS₂, rev-vdW-DF2) relaxed the minima and paths, which the learned potential PET-MAD-S 1.6 proposed, and the other functionals are single points at its structures. The barriers are unchecked, as we found no measured one for a metal's passage through a known opening. Against related measurements, mostly on supported sheets or bulk crystals, r²SCAN+rVV10 missed two of our marks. Taking a top under the free atom's energy plus 0.3 eV as passable, it gave 4 of 5 reported outcomes (3 of them inferred with DFT's help), but not the only one that was blocked, Au at bilayer silica. For K on graphene it gave a binding 46% (0.46 eV) stronger, and a height just over 7% lower, than those on graphite, against marks of 25% and 7%. It met our marks on 6 bond lengths in graphene's holes (1.2% off on average; 4 are EXAFS fits of N-doped carbon powders) and on adatoms' sites and magnetism (5 of 6 right, but not Co's site). The search can miss a lower path or minimum. A second one, with other random starts and twice the effort, moved 5 of 58 random cases' barriers by over 0.1 eV: one down by 0.4 eV (53%), and four up by 8 to 14%. Another learned potential led DFT to a barrier over 0.1 eV lower in 2 of 27 (by 4 to 5%), and to such a deeper minimum in 1 of 28 (by 7% of its binding). Cells about twice as large moved 10 barriers by 0.05 eV on average (1.5% of their mean, but 45% of the smallest), and their binding energies by up to 7%, though the cases that depend most on the k-mesh weren't among them. In 4 cases VASP, on the same structures, differed by up to 0.02 eV in the barrier (at most 8%) and up to 0.13 eV in the binding energy (29% of that one)."], "members": [{"member": "O in place of one S of the upper face", "r²SCAN+rVV10": 1.42, "HSE06+rVV10": 1.33, "rev-vdW-DF2": 1.11, "RPBE": 0.72}, {"member": "no defect", "r²SCAN+rVV10": 1.05, "HSE06+rVV10": 0.96, "rev-vdW-DF2": 0.76, "RPBE": 0.41}, {"member": "one S vacancy in the upper face", "r²SCAN+rVV10": 2.19, "HSE06+rVV10": 2.21, "rev-vdW-DF2": 1.88, "RPBE": 1.63}, {"member": "one W vacancy", "r²SCAN+rVV10": 3.06, "HSE06+rVV10": 3.11, "rev-vdW-DF2": 2.69, "RPBE": 2.4}, {"member": "two S vacancies, one in each face and as close as they can be", "r²SCAN+rVV10": 2.16, "HSE06+rVV10": 2.18, "rev-vdW-DF2": 1.87, "RPBE": 1.61}, {"member": "two neighbouring S vacancies in the upper face", "r²SCAN+rVV10": 2.25, "HSE06+rVV10": 2.25, "rev-vdW-DF2": 1.98, "RPBE": 1.73}, {"member": "a vacancy of one W and three of its S neighbours (cut from the upper face)", "r²SCAN+rVV10": 2.44, "HSE06+rVV10": 2.38, "rev-vdW-DF2": 2.19, "RPBE": 1.97}, {"member": "two neighbouring empty S columns", "r²SCAN+rVV10": 2.56, "HSE06+rVV10": 2.61, "rev-vdW-DF2": 2.25, "RPBE": 2.0}, {"member": "a vacancy of one W and all its six S neighbours", "r²SCAN+rVV10": 3.25, "HSE06+rVV10": 3.21, "rev-vdW-DF2": 2.95, "RPBE": 2.78}], "agreement": {"margin": 0.1, "all methods": {"on_each_member's_sign": {"agree": 9, "disagree": 0}, "on_each_pair's_order": {"agree": 31, "disagree": 0, "too_close_to_tell": 5}}, "HSE06+rVV10 against r²SCAN+rVV10": {"on_each_member's_sign": {"agree": 9, "disagree": 0}, "on_each_pair's_order": {"agree": 32, "disagree": 0, "too_close_to_tell": 4}, "mean_difference": -0.0156, "mean_absolute_difference_as_percent_of_the_mean_size": 2.1, "mean_absolute_difference_in_changes_between_members_as_percent_of_their_mean_size": 8.1}, "rev-vdW-DF2 against r²SCAN+rVV10": {"on_each_member's_sign": {"agree": 9, "disagree": 0}, "on_each_pair's_order": {"agree": 32, "disagree": 0, "too_close_to_tell": 4}, "mean_difference": -0.3, "mean_absolute_difference_as_percent_of_the_mean_size": 13.2, "mean_absolute_difference_in_changes_between_members_as_percent_of_their_mean_size": 4.5}, "RPBE against r²SCAN+rVV10": {"on_each_member's_sign": {"agree": 9, "disagree": 0}, "on_each_pair's_order": {"agree": 32, "disagree": 0, "too_close_to_tell": 4}, "mean_difference": -0.57, "mean_absolute_difference_as_percent_of_the_mean_size": 25.2, "mean_absolute_difference_in_changes_between_members_as_percent_of_their_mean_size": 11.8}}}]}